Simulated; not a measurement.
{"formula": "Ag5O2(PO4)2", "space_group": "P-1", "property": "altermagnetism and spin splitting", "method": {"name": "r²SCAN", "program": "dft", "known_error": "Its classing of a given order agreed with a second analysis for all 137 antiferromagnets in our tests, so it is as sure as the calculated order and structure."}, "notes": ["These values belong to the calculated collinear order, which may well not be the real one, and another order would have others.", "The remaining notes are on the crystal's structure and ground state.", "r²SCAN can choose the wrong magnetic order, or give one to a crystal that really has none."], "caution": "The crystal's structure or ground state is in some doubt; see the notes after the results.", "structure": {"cell": {"a": 5.294, "b": 5.854, "c": 7.965, "alpha": 98.49, "beta": 92.67, "gamma": 109.11}, "sites": [["Ag", "1a", 0, 0, 0], ["Ag", "2i", 0.0999, 0.2851, 0.6131], ["Ag", "2i", 0.3076, 0.6727, 0.0314], ["P", "2i", 0.4573, 0.1573, 0.2974], ["O", "2i", 0.0353, 0.4168, 0.8522], ["O", "2i", 0.1936, 0.0769, 0.3848], ["O", "2i", 0.323, 0.6469, 0.5797], ["O", "2i", 0.3858, 0.2602, 0.1359], ["O", "2i", 0.4525, 0.0636, 0.7651]], "relaxed_in": "r²SCAN", "starting_structure": "a calculated one from the Open Quantum Materials Database"}, "values": {"is_altermagnet": false, "largest_spin_moment_within_a_sphere_μB": 0.27}, "ground_state": {"method": "r²SCAN", "program": "dft", "energy_above_hull_meV_per_atom": 42, "magnetic_order": "antiferromagnetic"}, "notes_on_the_results": {"notes": ["In the calculated order, spins are parallel out to 3.69 Å, and opposed in all of the Ag2–Ag2 pairs at 4.75 Å and in all at 5.29 Å. An element's sites are numbered as they come in the structure. The real crystal's pattern can be another.", "It isn't an altermagnet, since a translation takes one spin's atoms to the other's, which makes the two spins' bands the same at every k-point. None of the orders that were searched is one.", "The remaining notes are on the crystal's structure and ground state.", "In r²SCAN, a gap as narrow as this crystal's is often half the real one, or less."]}}